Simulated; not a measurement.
{"pair": "Cd–I", "atomic_numbers": [48, 53], "series": ["Short-range repulsion between Cd and another atom", "Short-range repulsion between I and another atom"], "about": "The energy of two neutral atoms as they're pushed together, over that of the separate atoms in the same method. It sets how an ion scatters and slows in plasma etching, sputtering and implantation. Each value is that of the lowest electronic state found with the nuclei at rest. A real collision can be too fast to stay in that state, and can eject electrons, and in a solid the neighbours change the last few eV.", "method": "All-electron calculations in PySCF, spin-unrestricted, with scalar relativity (spin-free X2C), Gaussian nuclei, density fitting and no spin–orbit coupling. The basis is Dyall's uncontracted all-electron triple-zeta one, to which we added even-tempered diffuse functions, and d and f functions in its gaps. It has no counterpoise correction. Of the functionals, r²SCAN is the main one, and only ωB97M-V has a term for dispersion.", "search": "At each distance r²SCAN searched the spins and the numbers of filled σ, π, δ and φ orbitals, in the like double-zeta basis, with real orbitals and the symmetry C2v. It moved one electron at a time, tried the neighbouring distances' configurations and orbitals, and tried opposite spins on the two atoms. The other methods ranked up to twelve of its configurations within 2 eV of its lowest, in that basis. Its own lowest few and each of theirs were then run in the triple-zeta basis, where each method gives its lowest. They all start from r²SCAN's orbitals, so they can miss a state that it puts higher or lacks, as where Hartree–Fock would part the two spins further, or slide into another of the same symmetry. No solution's stability was tested, so one may be a saddle point, and too high. For each free atom, up to eight within 2 eV were run in every method. A d-block atom was also run from every high-spin filling of its s and d orbitals, and of their hybrids. Under about 100 eV, Hartree–Fock then made a like search of its own for the pair, and gives the lower of its two results. MP2 and CCSD(T) weren't run on that search's states.", "correlated_methods": "CCSD(T) is unrestricted MP2 in the triple-zeta basis, plus the difference between CCSD(T) and MP2 in the double-zeta one, without its highest empty orbitals. For the pair it's the lowest over the configurations that are lowest in r²SCAN, ωB97M-V or MP2. A run with an amplitude over 0.6 has broken down, and isn't counted, for the pair or for an atom. CCSD(T) also needs the same Hartree–Fock determinant in both bases. So under 100 eV it isn't given where a jump in the difference between their MP2 correlation energies suggests otherwise, as at about 0.2% of points. MP2 and CCSD(T) correlate the outer 35 of the 101 electrons, and are given only at distances where a gap still lies between those and the rest. In MP2 tests of four heavy pairs that freeze shallow shells, that raised the repulsion by up to 4% at 20 to 110 eV, and by up to 16% at a few eV.", "formulas": "ZBL, Kr–C and Molière aren't calculations of this pair. They're the general screened Coulomb formulas that simulators of sputtering and implantation use, with the last two on Firsov's screening length, as in SDTrimSP's manual (Mutzke et al., report IPP 2019-02).", "numerical_checks": "A sample of 89 pairs was searched again, about twice as widely. Atoms with open d shells are the hardest to search, and there is one such atom in 39 of those pairs, and two in 14. Of the sample's 1845 distances, the second search was over 0.05 eV lower at 5 (at worst by 0.08 eV, for Mg–La at 2.2 Å, or 4% of its energy of 2.11 eV), and the first at 4 (at worst by 0.12 eV, for Br–Zr at 2 Å, or 7.1% of its energy of -1.67 eV). At 24 test geometries of 12 pairs, a much finer grid, exact integrals on the same density, and dropping fewer nearly dependent functions each moved r²SCAN's repulsion by at most 0.004 eV, and at most 0.7%.", "lab_check": "This sort of pair hasn't been checked against measurements, which we have only for pairs of noble gases. Pairs of noble gases missed our check against 26 curves of 14 pairs, which were fitted to the scattering of fast beams between 1954 and 1974, and mostly come from one review (Leonas, Sov. Phys. Usp. 15, 266 (1973)). At the middles of those curves, from 0.4 to 78 eV, r²SCAN's closest approach is off by a mean 5.4% (the mark was 5%, the signed mean is +3.7% and the worst 13%), CCSD(T)'s by 5.4% and the ZBL formula's by 9.7%. In its changes between pairs, of a mean 0.61 Å, r²SCAN is off by 21% (the mark was a third), with the right sign in 219 of the 222 over 0.1 Å.", "doubts": ["Some of these results are doubtful; see the notes after them."], "free_atoms_in_r²SCAN": {"Cd": {"spin": 0, "highest_filled_level_eV": -5.84}, "I": {"spin": 1, "highest_filled_level_eV": -7.0}}, "energies_eV": [{"distance_Å": 0.35, "r²SCAN": 9355.6, "LDA": 9329.3, "PBE0": 9349.6, "ωB97M-V": 9355.4, "Hartree–Fock": 9370.0, "ZBL": 9719.5, "Kr–C": 8961.9, "Molière": 10136.9}, {"distance_Å": 0.4, "r²SCAN": 6517.6, "LDA": 6496.4, "PBE0": 6513.9, "ωB97M-V": 6518.6, "Hartree–Fock": 6532.4, "ZBL": 6700.8, "Kr–C": 6135.1, "Molière": 7257.4}, {"distance_Å": 0.45, "r²SCAN": 4733.3, "LDA": 4714.6, "PBE0": 4730.8, "ωB97M-V": 4735.0, "Hartree–Fock": 4750.6, "ZBL": 4750.2, "Kr–C": 4312.7, "Molière": 5307.2}, {"distance_Å": 0.5, "r²SCAN": 3515.9, "LDA": 3498.2, "PBE0": 3513.8, "ωB97M-V": 3517.9, "Hartree–Fock": 3536.0, "ZBL": 3444.3, "Kr–C": 3098.9, "Molière": 3941.9}, {"distance_Å": 0.6, "r²SCAN": 1994.4, "LDA": 1980.4, "PBE0": 1993.0, "ωB97M-V": 1996.5, "Hartree–Fock": 2012.3, "ZBL": 1908.5, "Kr–C": 1686.1, "Molière": 2247.7}, {"distance_Å": 0.7, "r²SCAN": 1163.0, "LDA": 1152.6, "PBE0": 1162.7, "ωB97M-V": 1165.5, "Hartree–Fock": 1177.1, "ZBL": 1114.7, "Kr–C": 967.4, "Molière": 1321.7}, {"distance_Å": 0.8, "r²SCAN": 721.8, "LDA": 713.6, "PBE0": 721.6, "ωB97M-V": 724.0, "Hartree–Fock": 733.3, "ZBL": 677.1, "Kr–C": 576.8, "Molière": 794.0}, {"distance_Å": 0.9, "r²SCAN": 461.7, "LDA": 455.2, "PBE0": 461.7, "ωB97M-V": 463.6, "Hartree–Fock": 472.0, "MP2": 462.7, "CCSD(T)": 465.3, "ZBL": 424.3, "Kr–C": 353.6, "Molière": 484.7}, {"distance_Å": 1.0, "r²SCAN": 293.0, "LDA": 288.2, "PBE0": 292.9, "ωB97M-V": 294.4, "Hartree–Fock": 300.4, "MP2": 293.3, "CCSD(T)": 295.2, "ZBL": 272.9, "Kr–C": 221.3, "Molière": 299.6}, {"distance_Å": 1.1, "r²SCAN": 186.5, "LDA": 182.9, "PBE0": 186.5, "ωB97M-V": 187.5, "Hartree–Fock": 191.6, "MP2": 186.4, "CCSD(T)": 187.8, "ZBL": 179.5, "Kr–C": 140.7, "Molière": 187.1}, {"distance_Å": 1.2, "r²SCAN": 120.0, "LDA": 117.1, "PBE0": 120.0, "ωB97M-V": 120.7, "Hartree–Fock": 123.6, "MP2": 119.5, "CCSD(T)": 120.7, "ZBL": 120.5, "Kr–C": 90.47, "Molière": 117.8}, {"distance_Å": 1.3, "r²SCAN": 78.11, "LDA": 75.88, "PBE0": 78.18, "ωB97M-V": 78.74, "Hartree–Fock": 80.95, "MP2": 77.55, "CCSD(T)": 78.54, "ZBL": 82.38, "Kr–C": 58.72, "Molière": 74.68}, {"distance_Å": 1.4, "r²SCAN": 51.38, "LDA": 49.56, "PBE0": 51.49, "ωB97M-V": 51.92, "Hartree–Fock": 53.72, "MP2": 50.8, "CCSD(T)": 51.68, "ZBL": 57.28, "Kr–C": 38.4, "Molière": 47.63}, {"distance_Å": 1.5, "r²SCAN": 33.94, "LDA": 32.41, "PBE0": 34.07, "ωB97M-V": 34.41, "Hartree–Fock": 35.95, "MP2": 33.39, "CCSD(T)": 34.19, "ZBL": 40.44, "Kr–C": 25.26, "Molière": 30.53}, {"distance_Å": 1.6, "r²SCAN": 22.34, "LDA": 21.04, "PBE0": 22.47, "ωB97M-V": 22.74, "Hartree–Fock": 24.09, "MP2": 21.85, "CCSD(T)": 22.57, "ZBL": 28.95, "Kr–C": 16.7, "Molière": 19.66}, {"distance_Å": 1.8, "r²SCAN": 9.135, "LDA": 8.195, "PBE0": 9.262, "ωB97M-V": 9.433, "Hartree–Fock": 10.46, "MP2": 8.819, "CCSD(T)": 9.383, "ZBL": 15.38, "Kr–C": 7.393, "Molière": 8.245}, {"distance_Å": 2.0, "r²SCAN": 2.951, "LDA": 2.291, "PBE0": 3.07, "ωB97M-V": 3.183, "Hartree–Fock": 3.914, "MP2": 2.822, "CCSD(T)": 3.231, "ZBL": 8.49, "Kr–C": 3.315, "Molière": 3.501}, {"distance_Å": 2.2, "r²SCAN": 0.115, "LDA": -0.336, "PBE0": 0.229, "ωB97M-V": 0.316, "Hartree–Fock": 0.802, "MP2": 0.152, "CCSD(T)": 0.429, "ZBL": 4.831, "Kr–C": 1.502, "Molière": 1.501}, {"distance_Å": 2.4, "r²SCAN": -1.072, "LDA": -1.38, "PBE0": -0.963, "ωB97M-V": -0.878, "Hartree–Fock": -0.571, "MP2": -0.897, "CCSD(T)": -0.725, "ZBL": 2.811, "Kr–C": 0.686, "Molière": 0.649}, {"distance_Å": 2.6, "r²SCAN": -1.446, "LDA": -1.666, "PBE0": -1.343, "ωB97M-V": -1.244, "Hartree–Fock": -1.053, "MP2": -1.158, "CCSD(T)": -1.067, "ZBL": 1.664, "Kr–C": 0.316, "Molière": 0.283}], "closest_approach": {"about": "The turning point of a head-on collision with that energy in the centre-of-mass frame, by interpolating each method's energies.", "values": [{"energy_eV": 1, "distance_Å": {"r²SCAN": 2.117, "LDA": 2.077, "PBE0": 2.127, "ωB97M-V": 2.134, "Hartree–Fock": 2.181, "MP2": 2.115, "CCSD(T)": 2.142, "ZBL": 2.799, "Kr–C": 2.304, "Molière": 2.297}, "formulas'_errors_in_%_of_r²SCAN's_distance": {"ZBL": 32.2, "Kr–C": 8.8, "Molière": 8.5}, "of_the_methods_but_Hartree–Fock": {"spread_in_%_of_r²SCAN's_distance": 3.1, "against_ZBL": "all stop the atoms closer together"}}, {"energy_eV": 3, "distance_Å": {"r²SCAN": 1.998, "LDA": 1.965, "PBE0": 2.003, "ωB97M-V": 2.009, "Hartree–Fock": 2.045, "MP2": 1.991, "CCSD(T)": 2.012, "ZBL": 2.376, "Kr–C": 2.025, "Molière": 2.036}, "formulas'_errors_in_%_of_r²SCAN's_distance": {"ZBL": 18.9, "Kr–C": 1.4, "Molière": 1.9}, "of_the_methods_but_Hartree–Fock": {"spread_in_%_of_r²SCAN's_distance": 2.3, "against_ZBL": "all stop the atoms closer together"}}, {"energy_eV": 10, "distance_Å": {"r²SCAN": 1.781, "LDA": 1.76, "PBE0": 1.784, "ωB97M-V": 1.788, "Hartree–Fock": 1.81, "MP2": 1.774, "CCSD(T)": 1.786, "ZBL": 1.944, "Kr–C": 1.725, "Molière": 1.755}, "formulas'_errors_in_%_of_r²SCAN's_distance": {"ZBL": 9.1, "Kr–C": -3.1, "Molière": -1.4}, "of_the_methods_but_Hartree–Fock": {"spread_in_%_of_r²SCAN's_distance": 1.5, "against_ZBL": "all stop the atoms closer together"}}, {"energy_eV": 30, "distance_Å": {"r²SCAN": 1.53, "LDA": 1.518, "PBE0": 1.531, "ωB97M-V": 1.533, "Hartree–Fock": 1.545, "MP2": 1.525, "CCSD(T)": 1.532, "ZBL": 1.589, "Kr–C": 1.459, "Molière": 1.504}, "formulas'_errors_in_%_of_r²SCAN's_distance": {"ZBL": 3.9, "Kr–C": -4.6, "Molière": -1.7}, "of_the_methods_but_Hartree–Fock": {"spread_in_%_of_r²SCAN's_distance": 1.0, "against_ZBL": "all stop the atoms closer together"}}, {"energy_eV": 100, "distance_Å": {"r²SCAN": 1.242, "LDA": 1.236, "PBE0": 1.242, "ωB97M-V": 1.244, "Hartree–Fock": 1.25, "MP2": 1.241, "CCSD(T)": 1.243, "ZBL": 1.248, "Kr–C": 1.177, "Molière": 1.236}, "formulas'_errors_in_%_of_r²SCAN's_distance": {"ZBL": 0.5, "Kr–C": -5.2, "Molière": -0.5}, "of_the_methods_but_Hartree–Fock": {"spread_in_%_of_r²SCAN's_distance": 0.6, "against_ZBL": "all stop the atoms closer together"}}, {"energy_eV": 300, "distance_Å": {"r²SCAN": 0.995, "LDA": 0.991, "PBE0": 0.995, "ωB97M-V": 0.996, "Hartree–Fock": 1.0, "MP2": 0.995, "CCSD(T)": 0.996, "ZBL": 0.978, "Kr–C": 0.935, "Molière": 1.0}, "formulas'_errors_in_%_of_r²SCAN's_distance": {"ZBL": -1.7, "Kr–C": -6.0, "Molière": 0.5}, "of_the_methods_but_Hartree–Fock": {"spread_in_%_of_r²SCAN's_distance": 0.5, "against_ZBL": "all stop the atoms farther apart"}}, {"energy_eV": 1000, "distance_Å": {"r²SCAN": 0.731, "LDA": 0.729, "PBE0": 0.731, "ωB97M-V": 0.731, "Hartree–Fock": 0.733, "ZBL": 0.721, "Kr–C": 0.694, "Molière": 0.754}, "formulas'_errors_in_%_of_r²SCAN's_distance": {"ZBL": -1.3, "Kr–C": -5.0, "Molière": 3.2}, "of_the_methods_but_Hartree–Fock": {"spread_in_%_of_r²SCAN's_distance": 0.3, "against_ZBL": "all stop the atoms farther apart"}}, {"energy_eV": 3000, "distance_Å": {"r²SCAN": 0.527, "LDA": 0.526, "PBE0": 0.527, "ωB97M-V": 0.527, "Hartree–Fock": 0.528, "ZBL": 0.522, "Kr–C": 0.505, "Molière": 0.548}, "formulas'_errors_in_%_of_r²SCAN's_distance": {"ZBL": -0.9, "Kr–C": -4.2, "Molière": 3.9}, "of_the_methods_but_Hartree–Fock": {"spread_in_%_of_r²SCAN's_distance": 0.2, "against_ZBL": "all stop the atoms farther apart"}}]}, "momentum_transfer_cross_section": {"about": "The classical scattering integral of 1 − cos θ over the impact area, at that energy in the centre-of-mass frame, by our own quadrature. A calculated curve counts only where it's positive, so the pair's attraction is left out. The nuclear stopping is the energy that the moving atom loses to one at rest, integrated over the impact area, and so is that area times half its loss in a head-on collision. It's for the elements' mean masses, and leaves out electronic stopping.", "values": [{"energy_eV": 100, "area_Å²": {"r²SCAN": 5.54, "LDA": 5.48, "PBE0": 5.54, "ωB97M-V": 5.55, "Hartree–Fock": 5.61, "MP2": 5.52, "CCSD(T)": 5.54, "ZBL": 5.65, "Kr–C": 4.95, "Molière": 5.39}, "formulas'_errors_in_%_of_r²SCAN's_area": {"ZBL": 2.0, "Kr–C": -10.5, "Molière": -2.6}, "nuclear_stopping": {"Cd on I": {"energy_in_the_laboratory_eV": 189, "eV_Å²": {"r²SCAN": 520.0, "ZBL": 531.0}}, "I on Cd": {"energy_in_the_laboratory_eV": 213, "eV_Å²": {"r²SCAN": 587.0, "ZBL": 599.0}}}}, {"energy_eV": 300, "area_Å²": {"r²SCAN": 3.62, "LDA": 3.59, "PBE0": 3.62, "ωB97M-V": 3.63, "Hartree–Fock": 3.66, "MP2": 3.62, "CCSD(T)": 3.63, "ZBL": 3.53, "Kr–C": 3.21, "Molière": 3.62}, "formulas'_errors_in_%_of_r²SCAN's_area": {"ZBL": -2.4, "Kr–C": -11.4, "Molière": 0.0}, "nuclear_stopping": {"Cd on I": {"energy_in_the_laboratory_eV": 566, "eV_Å²": {"r²SCAN": 1020.0, "ZBL": 996.0}}, "I on Cd": {"energy_in_the_laboratory_eV": 639, "eV_Å²": {"r²SCAN": 1150.0, "ZBL": 1120.0}}}}, {"energy_eV": 1000, "area_Å²": {"r²SCAN": 2.06, "LDA": 2.05, "PBE0": 2.06, "ωB97M-V": 2.07, "Hartree–Fock": 2.08, "ZBL": 1.98, "Kr–C": 1.83, "Molière": 2.15}, "formulas'_errors_in_%_of_r²SCAN's_area": {"ZBL": -3.9, "Kr–C": -11.2, "Molière": 3.9}, "nuclear_stopping": {"Cd on I": {"energy_in_the_laboratory_eV": 1886, "eV_Å²": {"r²SCAN": 1940.0, "ZBL": 1860.0}}, "I on Cd": {"energy_in_the_laboratory_eV": 2129, "eV_Å²": {"r²SCAN": 2190.0, "ZBL": 2100.0}}}}, {"energy_eV": 3000, "area_Å²": {"r²SCAN": 1.11, "LDA": 1.11, "PBE0": 1.11, "ωB97M-V": 1.11, "Hartree–Fock": 1.12, "ZBL": 1.08, "Kr–C": 1.01, "Molière": 1.2}, "formulas'_errors_in_%_of_r²SCAN's_area": {"ZBL": -2.7, "Kr–C": -9.3, "Molière": 7.6}, "nuclear_stopping": {"Cd on I": {"energy_in_the_laboratory_eV": 5657, "eV_Å²": {"r²SCAN": 3130.0, "ZBL": 3050.0}}, "I on Cd": {"energy_in_the_laboratory_eV": 6387, "eV_Å²": {"r²SCAN": 3540.0, "ZBL": 3440.0}}}}]}, "electronic_states": {"about": "In r²SCAN. The screening is the energy as a share of the bare nuclei's repulsion. The spin is the excess of electrons with one spin over those with the other, or 2S. Where S² is well over S(S + 1), the determinant mixes several spin states, and its spin needn't be the true ground state's. Other methods' spins are given where their lowest configuration's differs. A dipole is positive if the second atom's end is. The next configuration's energy is over the lowest's, and is given only where one that was run lies within 1 eV. It has to differ in its numbers of σ, π, δ or φ electrons, or of doubly filled orbitals.", "values": [{"distance_Å": 0.35, "screening": 0.0894, "electrons": "37 σ, 40 π, 20 δ, 4 φ", "spin": 1, "S²": 0.76, "highest_filled_level_eV": -6.08, "dipole_D": -1.07, "starts_tried": 5}, {"distance_Å": 0.4, "screening": 0.0712, "electrons": "37 σ, 40 π, 20 δ, 4 φ", "spin": 1, "S²": 0.76, "highest_filled_level_eV": -6.14, "dipole_D": -1.23, "starts_tried": 7}, {"distance_Å": 0.45, "screening": 0.0581, "electrons": "37 σ, 40 π, 20 δ, 4 φ", "spin": 1, "S²": 0.75, "highest_filled_level_eV": -5.6, "dipole_D": -1.03, "starts_tried": 9}, {"distance_Å": 0.5, "screening": 0.048, "electrons": "37 σ, 40 π, 20 δ, 4 φ", "spin": 1, "S²": 0.75, "highest_filled_level_eV": -4.23, "dipole_D": -0.4, "starts_tried": 18}, {"distance_Å": 0.6, "screening": 0.0327, "electrons": "38 σ, 42 π, 20 δ, 1 φ", "spin": 3, "S²": 3.76, "highest_filled_level_eV": -4.54, "dipole_D": -2.41, "spin_in_other_methods": {"Hartree–Fock": 7}, "next_configuration_eV": 0.98, "starts_tried": 28}, {"distance_Å": 0.7, "screening": 0.0222, "electrons": "39 σ, 44 π, 18 δ", "spin": 3, "S²": 3.76, "highest_filled_level_eV": -3.18, "dipole_D": 1.58, "next_configuration_eV": 0.15, "starts_tried": 26}, {"distance_Å": 0.8, "screening": 0.0158, "electrons": "39 σ, 45 π, 17 δ", "spin": 3, "S²": 3.76, "highest_filled_level_eV": -2.51, "dipole_D": -0.1, "spin_in_other_methods": {"LDA": 1}, "next_configuration_eV": 0.02, "starts_tried": 23}, {"distance_Å": 0.9, "screening": 0.0113, "electrons": "41 σ, 44 π, 16 δ", "spin": 1, "S²": 0.76, "highest_filled_level_eV": -2.09, "dipole_D": 0.36, "next_configuration_eV": 0.86, "starts_tried": 14}, {"distance_Å": 1.0, "screening": 0.008, "electrons": "41 σ, 44 π, 16 δ", "spin": 1, "S²": 0.75, "highest_filled_level_eV": -2.33, "dipole_D": 0.97, "starts_tried": 10}, {"distance_Å": 1.1, "screening": 0.0056, "electrons": "41 σ, 44 π, 16 δ", "spin": 1, "S²": 0.75, "highest_filled_level_eV": -2.74, "dipole_D": 1.35, "starts_tried": 6}, {"distance_Å": 1.2, "screening": 0.00393, "electrons": "41 σ, 44 π, 16 δ", "spin": 1, "S²": 0.75, "highest_filled_level_eV": -3.14, "dipole_D": 1.24, "starts_tried": 6}, {"distance_Å": 1.3, "screening": 0.00277, "electrons": "41 σ, 44 π, 16 δ", "spin": 1, "S²": 0.75, "highest_filled_level_eV": -3.49, "dipole_D": 1.01, "starts_tried": 6}, {"distance_Å": 1.4, "screening": 0.00196, "electrons": "41 σ, 44 π, 16 δ", "spin": 1, "S²": 0.75, "highest_filled_level_eV": -3.77, "dipole_D": 0.78, "starts_tried": 6}, {"distance_Å": 1.5, "screening": 0.00139, "electrons": "41 σ, 44 π, 16 δ", "spin": 1, "S²": 0.75, "highest_filled_level_eV": -4.0, "dipole_D": 0.59, "starts_tried": 6}, {"distance_Å": 1.6, "screening": 0.000976, "electrons": "41 σ, 44 π, 16 δ", "spin": 1, "S²": 0.75, "highest_filled_level_eV": -4.19, "dipole_D": 0.43, "starts_tried": 6}, {"distance_Å": 1.8, "screening": 0.000449, "electrons": "41 σ, 44 π, 16 δ", "spin": 1, "S²": 0.75, "highest_filled_level_eV": -4.51, "dipole_D": 0.08, "starts_tried": 6}, {"distance_Å": 2.0, "screening": 0.000161, "electrons": "41 σ, 44 π, 16 δ", "spin": 1, "S²": 0.75, "highest_filled_level_eV": -4.8, "dipole_D": -0.38, "starts_tried": 6}, {"distance_Å": 2.2, "screening": 6.91e-06, "electrons": "41 σ, 44 π, 16 δ", "spin": 1, "S²": 0.75, "highest_filled_level_eV": -5.08, "dipole_D": -1.0, "starts_tried": 7}, {"distance_Å": 2.4, "screening": -7.02e-05, "electrons": "41 σ, 44 π, 16 δ", "spin": 1, "S²": 0.75, "highest_filled_level_eV": -5.36, "dipole_D": -1.74, "starts_tried": 7}, {"distance_Å": 2.6, "screening": -0.000103, "electrons": "41 σ, 44 π, 16 δ", "spin": 1, "S²": 0.76, "highest_filled_level_eV": -5.63, "dipole_D": -2.54, "starts_tried": 6}]}, "convergence_with_the_basis": [{"distance_Å": 0.5, "r²SCAN_eV": {"double_zeta": 3558.6, "triple_zeta": 3515.9, "quadruple_zeta": 3490.6}, "triple_over_quadruple_in_%": 0.7}, {"distance_Å": 1.0, "r²SCAN_eV": {"double_zeta": 297.3, "triple_zeta": 293.0, "quadruple_zeta": 292.1}, "triple_over_quadruple_in_%": 0.3}, {"distance_Å": 1.5, "r²SCAN_eV": {"double_zeta": 34.56, "triple_zeta": 33.94, "quadruple_zeta": 33.76}, "triple_over_quadruple_in_%": 0.5}, {"distance_Å": 2.0, "r²SCAN_eV": {"double_zeta": 3.052, "triple_zeta": 2.951, "quadruple_zeta": 2.916}, "triple_over_quadruple_in_%": 1.2}], "against_VASP": {"about": "How close VASP's PAW files can come. These are other runs than those above: r²SCAN without spin and with Fermi smearing of 0.3 eV, for the pair and its atoms, so that both codes treat spin and occupations alike. The values are free energies. VASP had its PBE-made files, a cubic box of 11 Å and the stated cutoff. Its error is against PySCF with all electrons, and includes those of its frozen cores, its overlapping spheres, its cutoff and its box, and that of PySCF's basis. The box's reached 3.5% in tests with Cs, at 3 eV. VASP's error is given as a percentage only where the all-electron repulsion is over 3 eV. A null is a run that didn't converge or finish, as VASP's may not where its spheres overlap far.", "values": [{"distance_Å": 1.1, "all_electrons_eV": 186.8, "VASP_eV": {"Cd and I at 400 eV": 88.64, "Cd_sv_GW and I_sv_GW at 900 eV": 184.0}, "error_in_%": {"Cd and I at 400 eV": -52.5, "Cd_sv_GW and I_sv_GW at 900 eV": -1.5}}, {"distance_Å": 1.2, "all_electrons_eV": 120.3, "VASP_eV": {"Cd and I at 400 eV": 68.26, "Cd_sv_GW and I_sv_GW at 900 eV": 120.7}, "error_in_%": {"Cd and I at 400 eV": -43.2, "Cd_sv_GW and I_sv_GW at 900 eV": 0.4}}, {"distance_Å": 1.3, "all_electrons_eV": 78.45, "VASP_eV": {"Cd and I at 400 eV": 52.79, "Cd_sv_GW and I_sv_GW at 900 eV": 80.08}, "error_in_%": {"Cd and I at 400 eV": -32.7, "Cd_sv_GW and I_sv_GW at 900 eV": 2.1}}, {"distance_Å": 1.4, "all_electrons_eV": 51.74, "VASP_eV": {"Cd and I at 400 eV": 40.12, "Cd_sv_GW and I_sv_GW at 900 eV": 52.9}, "error_in_%": {"Cd and I at 400 eV": -22.5, "Cd_sv_GW and I_sv_GW at 900 eV": 2.2}}, {"distance_Å": 1.5, "all_electrons_eV": 34.33, "VASP_eV": {"Cd and I at 400 eV": 29.57, "Cd_sv_GW and I_sv_GW at 900 eV": 34.8}, "error_in_%": {"Cd and I at 400 eV": -13.9, "Cd_sv_GW and I_sv_GW at 900 eV": 1.4}}, {"distance_Å": 1.6, "all_electrons_eV": 22.75, "VASP_eV": {"Cd and I at 400 eV": 21.04, "Cd_sv_GW and I_sv_GW at 900 eV": 22.84}, "error_in_%": {"Cd and I at 400 eV": -7.5, "Cd_sv_GW and I_sv_GW at 900 eV": 0.4}}, {"distance_Å": 1.8, "all_electrons_eV": 9.565, "VASP_eV": {"Cd and I at 400 eV": 9.47, "Cd_sv_GW and I_sv_GW at 900 eV": 9.508}, "error_in_%": {"Cd and I at 400 eV": -1.0, "Cd_sv_GW and I_sv_GW at 900 eV": -0.6}}, {"distance_Å": 2.0, "all_electrons_eV": 3.378, "VASP_eV": {"Cd and I at 400 eV": 3.4, "Cd_sv_GW and I_sv_GW at 900 eV": 3.337}, "error_in_%": {"Cd and I at 400 eV": 0.6, "Cd_sv_GW and I_sv_GW at 900 eV": -1.2}}, {"distance_Å": 2.2, "all_electrons_eV": 0.525, "VASP_eV": {"Cd and I at 400 eV": 0.544, "Cd_sv_GW and I_sv_GW at 900 eV": 0.506}}, {"distance_Å": 2.4, "all_electrons_eV": -0.688, "VASP_eV": {"Cd and I at 400 eV": -0.671, "Cd_sv_GW and I_sv_GW at 900 eV": -0.693}}]}, "notes_on_the_results": {"doubts": ["At 0.9 Å a coupled-cluster amplitude is over 0.25, so one determinant describes the pair poorly, and MP2 and CCSD(T) are less sure there."]}, "run_times": ["a free atom's levels in PySCF, in r²SCAN and then Hartree–Fock, to choose its frozen core, 2 runs (1 atoms): 3 to 10 s each on 16 vCPUs (AMD EPYC).", "all-electron runs of a free atom in PySCF: a search of its configurations in r²SCAN, and then LDA, PBE0, ωB97M-V, Hartree–Fock, MP2 and CCSD(T), 2 runs (1 atoms): 17 to 57 s each on 16 vCPUs (AMD EPYC).", "all-electron runs of the pair at each distance in PySCF: a search of its configurations in r²SCAN, and then LDA, PBE0, ωB97M-V, Hartree–Fock, MP2 and CCSD(T) (2 atoms): 4,122 s on 32 vCPUs (AMD EPYC).", "a search of the pair's configurations, in all-electron Hartree–Fock in PySCF (2 atoms): 350 s on 32 vCPUs (AMD EPYC).", "all-electron r²SCAN single points without spin in PySCF, of the pair and its atoms (2 atoms): 162 s on 16 vCPUs (AMD EPYC)."]}